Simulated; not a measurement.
{"formula": "BaIrO3", "space_group": "C2/m", "property": "surface energy and work function", "of": {"face": "(0 1 0)", "termination": "half a plane of O, with BaIrO at 1.39 Å beneath it as cut"}, "method": {"name": "r²SCAN on a slab", "program": "dft", "known_error": "In our r²SCAN tests on four faces of Fe and Ni, work functions were 0.25 to 1.0 eV too low, and Fe's mean surface energy matched measurement; other magnets' are untested."}, "notes": ["The slab was started in the crystal's magnetic order, and no other was tried at the face.", "The surface stress is rough: in our test on one face of a metal, it went from 0.8 to 1.9 N/m with the mesh and the thickness.", "The cut leaves half of one plane on each side, and a face that ends in a whole plane can have very different values.", "The cut breaks 30.1 Ba–O (2.78 to 3.10 Å) and 2.7 Ir–O (2.01 Å) bonds per nm², for the two new faces together.", "The slab is bare and stoichiometric. A learned potential (PET-OMat) chose its cut and starting positions, from which r²SCAN relaxed it. A reconstruction may have been missed, and no other thickness was tried.", "The values leave out spin–orbit coupling.", "The remaining notes are on the crystal's structure and ground state.", "A real form can lie above another if it is made at high pressure or temperature. DFT can also misrank two forms, as r²SCAN puts rutile above anatase, and hcp Co above bcc.", "Without a U, r²SCAN can turn an insulating oxide or halide with moments into a metal.", "r²SCAN can give a metal moments that are too large, or that the real one lacks, and can choose the wrong order."], "caution": "The crystal's structure or ground state is in some doubt; see the notes after the results.", "values": {"surface_energy_J_per_m2": 0.96, "work_function_eV": 4.47, "tensile_surface_stress_averaged_over_directions_N_per_m": 0.0, "outer_atoms_move_out_from_slab_middle_A": {"O": {"least": -0.45, "greatest": -0.06}}}, "structure": {"cell": {"a": 10.096, "b": 5.751, "c": 14.897, "beta": 103.36}, "sites": [["Ba", "4i", 0.1342, 0, 0.4265], ["Ba", "4i", 0.2709, 0, 0.7482], ["Ba", "4i", 0.3523, 0, 0.0763], ["Ir", "2a", 0, 0, 0], ["Ir", "2d", 0, 0.5, 0.5], ["Ir", "4i", 0.0361, 0, 0.1742], ["Ir", "4i", 0.422, 0, 0.3257], ["O", "4i", 0.1428, 0, 0.9242], ["O", "4i", 0.2139, 0, 0.2705], ["O", "4i", 0.3855, 0, 0.5962], ["O", "8j", 0.0476, 0.2512, 0.762], ["O", "8j", 0.1024, 0.2313, 0.0938], ["O", "8j", 0.1141, 0.2602, 0.5836]], "relaxed_in": "r²SCAN", "starting_structure": "a measured one from the Crystallography Open Database", "slab": {"atoms": 120, "thickness_A": 11.5, "surface_cell": {"a": 10.1, "b": 14.9, "gamma": 103.4}}}, "ground_state": {"method": "r²SCAN", "program": "dft", "energy_above_hull_meV_per_atom": 11, "magnetic_order": "antiferromagnetic", "kind_of_order_is_decided_in_this_method": false}, "notes_on_the_results": {"notes": ["The slab has a gap of 0.12 eV, at whose middle the Fermi level is taken.", "The remaining notes are on the crystal's structure and ground state.", "The crystal lies 11 meV per atom above another structure of this formula, one from our own calculations in space group Pnma.", "The magnetic order is undecided, since the lowest states are too close to rank with confidence."]}, "run_times": {"this_property": ["The learned potential PET-OMat, first guess at the structure, which DFT may not use (30 atoms): 12 s on 4 vCPUs (Intel Xeon).", "The learned potential PET-OMat, screening and relaxations of candidate slabs, 5 runs: from 9 s (at most 96 atoms) to 13 min (at most 96 atoms, 13 faces) on 16 vCPUs, summing to 25 min.", "r²SCAN relaxation in a fixed cell, 3 runs (90 atoms, 21 k-points, spin-polarised, cell with vacuum): from 2.2 h (9 steps) to 3.2 h (12 steps) on 16 vCPUs (AMD EPYC), summing to 8.6 h.", "r²SCAN relaxation in a fixed cell (120 atoms, 12 k-points, spin-polarised, cell with vacuum, 10 steps): 2.5 h on 32 vCPUs (AMD EPYC).", "r²SCAN single point, 4 runs (spin-polarised, cell with vacuum): from 25 min (90 atoms, 40 k-points) to 1.8 h (120 atoms, 24 k-points) on 32 vCPUs (AMD EPYC), summing to 3.4 h.", "r²SCAN single point, 3 runs (30 atoms, spin-polarised): from 17 min (520 k-points) to 45 min (560 k-points) on 16 vCPUs (AMD EPYC), summing to 82 min.", "r²SCAN single point with band energies (120 atoms, 24 k-points, bands at 14 k-points, spin-polarised, cell with vacuum): 2.6 h on 32 vCPUs (AMD EPYC).", "Together these used 439 vCPU-hours.", "These runs were for 4 cuts of its faces together."]}}